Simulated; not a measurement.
{"formula": "CuHgGeF6", "space_group": "C2", "property": "magnetic ground state among collinear orders", "method": {"name": "r²SCAN", "program": "dft", "known_error": "On oxides and halides that come out as metals without a U in our tests, it told rightly whether a magnet has a net moment or is an antiferromagnet in 25 of 44, and gave moments to 32 of 38 that have no magnetic order. Its competing phases and elements may have used any of our builds. Put on one zero, their energies agreed within 0.13 meV per atom in nine of ten, but about one magnetic run in fifty ended in another state."}, "notes": ["The moments are spins alone, and a site's is that within a sphere whose radius is about 0.4 of its atom's shortest bond.", "The values with spin–orbit coupling rest on a further run, with no atom moved and the spins started along c. All the others leave it out.", "Without a U, r²SCAN can turn an insulating oxide or halide with moments into a metal.", "r²SCAN can give a metal moments that are too large, or that the real one lacks, and can choose the wrong order."], "caution": "Some of these results are doubtful; see the notes after them.", "structure": {"cell": {"a": 14.759, "b": 9.081, "c": 5.308, "beta": 102.94}, "sites": [["Cu", "4c", 0.2414, 0, 0.2326], ["Hg", "2a", 0, 0.4224, 0], ["Hg", "2b", 0, 0.4168, 0.5], ["Ge", "4c", 0.2396, 0.1612, 0.7455], ["F", "4c", 0.1638, 0.1642, 0.4331], ["F", "4c", 0.1729, 0.2981, 0.8647], ["F", "4c", 0.1751, 0.014, 0.8579], ["F", "4c", 0.1826, 0.6394, 0.9361], ["F", "4c", 0.1879, 0.8102, 0.3252], ["F", "4c", 0.1907, 0.5307, 0.3933]], "relaxed_in": "r²SCAN", "starting_structure": "a calculated one from the Alexandria database"}, "values": {"magnetic_order": "ferromagnetic", "kind_of_order_is_decided_in_this_method": false, "net_moment_μB_per_formula_unit": 0.63, "magnetisation_T": 0.042, "site_moments_μB": {"Cu": 0.53}, "spin_polarisation_at_fermi_level_percent": -97, "with_spin_orbit": {"sizes_of_spin_moments_μB": {"Cu": 0.53}, "net_spin_moment_μB_per_formula_unit": 0.59}, "without_it_on_the_same_k_points": {"sizes_of_spin_moments_μB": {"Cu": 0.53}, "net_spin_moment_μB_per_formula_unit": 0.59}}, "ground_state": {"method": "r²SCAN", "program": "dft", "energy_above_hull_meV_per_atom": 45}, "notes_on_the_results": {"notes": ["By their coarse meshes of k-points, the list's energies can be several meV off.", "The runs in the list of orders had another structure, spin state or filling of the orbitals than the ground state, so their energies don't measure the coupling of its spins.", "The polarisation is averaged over about 0.1 eV, and is negative since it favours the minority spin.", "The crystal's relaxation began in space group P312 with 9 atoms in the primitive cell, and didn't keep that symmetry.", "The magnetic order is undecided, since an order that lay near or below parallel spins in rougher runs has no final run on this structure. The values are for the lowest that has one.", "This is the lowest state found from 17 collinear starts. The list's distances and energies, per Cu, are from rougher runs with fewer k-points, on one structure from earlier in the search, far from the final one. With the two compared states relaxed and with the full k-points, the best other state lies 4.9 meV per Cu higher. The list leaves out further states, from +20 up.", "Parallel spins gain 786 meV per Cu on leaving the crystal's symmetry, under which the electrons share a degenerate level's orbitals equally. That comes from filling some of those orbitals rather than others, together with the distortion, and mostly from the filling if the atoms hardly move.", "Another order, which lay 36 meV per Cu below parallel spins in the rougher runs, has no final run on this state's structure. So their lead may be smaller."]}}